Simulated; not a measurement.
{"formula": "Ag3Zn3Ga2", "space_group": "C2/m", "property": "electric field gradients and quadrupole couplings", "method": {"name": "r²SCAN", "program": "dft", "known_error": "In our tests on 74 crystals, 83 quadrupole couplings of various elements lay typically 10% from the measured ones, and within 25% four times in five, though small ones can be far off."}, "notes": ["The gradients are for atoms at rest. Vzz is the tensor's principal value of largest size. A coupling is the size of eQVzz/h, for the isotope's tabulated quadrupole moment Q (Stone, IAEA, INDC(NDS)-0833, 2021). A site's number counts its element's sites in the structure's order."], "caution": "Some of these results are doubtful; see the notes after them.", "structure": {"cell": {"a": 17.581, "b": 3.31, "c": 4.445, "beta": 91.83}, "sites": [["Ag", "2a", 0, 0, 0], ["Ag", "4i", 0.1202, 0, 0.5255], ["Zn", "2d", 0, 0.5, 0.5], ["Zn", "4i", 0.3785, 0, 0.966], ["Ga", "4i", 0.2525, 0, 0.2493]], "relaxed_in": "r²SCAN", "starting_structure": "a calculated one from the Alexandria database"}, "values": {"sites": {"Ag1": {"Vzz_1e21_V_per_m2": 2.59, "asymmetry": 0.78}, "Ag2": {"Vzz_1e21_V_per_m2": -3.07, "asymmetry": 0.53}, "Zn1": {"Vzz_1e21_V_per_m2": -0.84, "asymmetry": 0.86, "isotope": "67Zn", "quadrupole_coupling_size_MHz": 2.49, "highest_NQR_line_MHz": 0.672}, "Zn2": {"Vzz_1e21_V_per_m2": -2.08, "asymmetry": 0.27, "isotope": "67Zn", "quadrupole_coupling_size_MHz": 6.12, "highest_NQR_line_MHz": 1.81}, "Ga": {"Vzz_1e21_V_per_m2": -8.32, "asymmetry": 0.26, "Vzz_axis": "at 13° to its shortest bond (to Zn)", "isotope": "69Ga", "quadrupole_coupling_size_MHz": 34.4, "highest_NQR_line_MHz": 17.4}}}, "ground_state": {"method": "r²SCAN", "program": "dft", "energy_above_hull_meV_per_atom": 59, "magnetic_order": "none"}, "notes_on_the_results": {"notes": ["By Löwdin's projections, Ga's p orbital along the axis of Vzz holds 0.99 electrons, and the two across it 0.73 each on average. These counts move charge from anions to cations, so they compare only between sites with like neighbours, and to about 0.03 electron. In our tests such counts followed large changes of a gradient, but not always those of about 10%.", "At Ag1, Ag2, Zn1 and Zn2, a coarser mesh of k-points may change the gradient by up to a quarter, or by 0.04 × 10²¹ V/m² where it is small.", "Where the asymmetry is near 1, Vzz's sign and axis say little."]}, "run_times": {"this_property": ["r²SCAN single point with electric field gradients, 2 runs (8 atoms): 19 s (1,620 k-points) and 49 s (3,240 k-points) on 16 vCPUs (AMD EPYC).", "r²SCAN single point (8 atoms, 640 k-points): 16 s on 16 vCPUs (AMD EPYC).", "Together these used 22 vCPU-minutes."]}}